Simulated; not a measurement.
{"reaction": "[As(C₂O₄)(OH)(H₂O)] ⇌ [As(C₂O₄)(OH)₂]⁻ + H⁺", "what": "Loss of a proton from As(III) with 1 × oxalate, at a net charge of 0", "ligand": {"name": "oxalate", "as_a_neutral_molecule": "C₂H₂O₄", "SMILES_without_its_movable_protons,_and_with_its_donors_numbered": "[O-:1]C(=[O:2])C([O-:3])=[O:4]"}, "about": "An equilibrium in water at 25 °C and infinite dilution, of the sort that decides what wet etches, cleans and polishes dissolve and keep in solution. A complex here has one central atom, and is given in its lowest form found, with whatever number of bound waters that has. Ions and ligands are crossed to fill series, so many of these species would really precipitate, polymerise or react further, or form too slowly to be seen, and none of that is considered.", "series": ["Loss of a proton from M(III) with 1 × oxalate, at a net charge of 0", "Loss of a proton from As(III) with 1 × L, at a net charge of 0", "Loss of a proton from As(III) with n × oxalate, at a net charge of 0", "Loss of a proton from As(III) with 1 × oxalate, at a net charge of q"], "method": {"solvent": "There are two models of the water, both inside a continuum. The fuller one gives each solute 12 explicit outer waters, beyond any that are bound to its centre. The other has no outer waters. The continuum has no hydrogen bonds, and hydrates small or highly charged ions too weakly, so without outer waters a reaction that neutralises charge is often too favourable by many powers of ten.", "structures": "The learned potential OrbMol-v2, with a cheap continuum and corrections from DFT, searched the number of bound waters, the donors, the protons' places, the shape and the conformation. The lowest forms were then relaxed in B3LYP-D4 by PySCF, in C-PCM water with SMD's radii, with def2-SVP on H to F, def2-TZVP on heavier atoms (less the main groups' f functions), and diffuse functions on N, chalcogens and halogens. They were ranked by their free energy in ωB97M-V, the main method, less 8 kJ/mol for each bound water, which is our estimate of its gain from outer waters. The lowest was given outer waters, as were any close second and any likely form with one or two more bound waters, which may last only among outer ones. The lowest of those was then taken, by that method and the potential's vibrations, or by DFT's own where those were in doubt. It's used in every method. The model with no outer waters uses the form from which that cluster was begun, which needn't be its own lowest. Except under its clusters, a species is described below as it is with no outer waters.", "outer_waters": "The learned potential searched about 250 arrangements of the outer waters on that form, and B3LYP-D4 relaxed the whole of the likeliest cluster in which the solute keeps its protons and ligands. Its vibrations are from one-sided differences of DFT's forces, less the potential's estimate of their anharmonic error. A solute X has the chemical potential of X(H₂O)₁₂, less that of (H₂O)₁₂ at a twelfth of the liquid's concentration. One minimum so stands for the liquid's many arrangements. Bound waters may come off as it relaxes, which leaves more than 12 outer ones, and those further ones are subtracted at water's own chemical potential. The solute's conformation isn't searched again among the waters, so it may keep an inner hydrogen bond that they would really open. A free ligand, or an ion with only water's ligands, usually has the mean of two or three independent searches. Any CCSD(T) value with outer waters is ωB97M-V's, plus what CCSD(T) changes in the reaction without them, in which each proton is for this counted as H₃O⁺ less H₂O. There is none if a species has another form among the waters.", "free_energies": "All methods share the terms for nuclear motion: a rigid rotor with B3LYP-D4's unscaled harmonic vibrations, from differences of its forces, with Grimme's free-rotor entropy for modes under about 100 cm⁻¹. Small imaginary wavenumbers, which waters' nearly free turns often give, count as real. The terms include the spin's multiplicity and the symmetry number, which for a complex and its clusters is that of its donors on the nearest ideal polyhedron, halved if it's chiral and its ligand isn't. A linear complex has the whole molecule's, if that is larger. Other forms, conformers and orbital degeneracy aren't counted. Solutes are at 1 mol/L, and water is the pure liquid.", "energies": "Final energies are single points by PySCF, in the def2-TZVPD basis with density fitting, in SMD's continuum of water at 25 °C, with SMD18's radii for Br and I and at least 2 Å for each metal. Elements past Kr have def2's scalar-relativistic core potentials, and there is no other relativity, no spin–orbit coupling and no counterpoise correction. The second continuum is C-PCM, with 1.2 times the van der Waals radii (1.32 Å for H, and at least 2.4 Å for metals) and no surface tensions. The values in a vacuum are on the same structures. There most ions with two or more negative charges don't bind their last electrons, which only the basis holds in. CCSD(T) is a composite estimate of its basis limit in a vacuum, with ωB97M-V's solvation energy added: Hartree–Fock in quadruple zeta, MP2's correlation extrapolated from triple and quadruple zeta (both by PySCF), and Psi4's DLPNO-CCSD(T) less its local MP2 in triple zeta, with its normal cut-offs, but for a tight one on pairs and looser ones on triples. The bases are jun-cc-pV(n+d)Z for H, B to F and Al to Cl, cc-pwCVnZ for the d block, and aug-cc-pwCVnZ less its highest diffuse shell for the heavier p block, with core potentials from Cu on. The d block's outer cores and the heavier p block's d shells are correlated, and other cores are frozen. On 14 small reactions of ours, the local approximation was 0.014 eV (0.6% of their mean size) from canonical CCSD(T) on average, and at most 0.04 eV (3%), and bound every complex a little too weakly.", "water": "With outer waters, a water molecule's chemical potential is the step from (H₂O)₁₂ to (H₂O)₁₃, by the means of about 16 searches of each. Without them, it's that of one molecule in the continuum, at 55.34 mol/L.", "protons": "With outer waters, the proton's chemical potential is calculated, as the step from (H₂O)₁₂ to H⁺(H₂O)₁₂. Without them it isn't calculated: its hydration free energy is −1112.5 kJ/mol, which Tissandier and colleagues derived from measurements (as given by Kelly, Cramer and Truhlar, J. Phys. Chem. B 111, 408).", "properties": "Charges, spins and Wiberg's bond orders are of ωB97M-V's orbitals in SMD, in intrinsic atomic orbitals that are built on the free atoms' Hartree–Fock orbitals. The frontier levels are that calculation's too, where the lowest empty one is often a diffuse state, and the dipole is about the centre of mass.", "tests": "Of 464 species that were searched again with twice the starts, 13 came out over 14 kJ/mol lower with outer waters, which is 2.5 powers of ten in a constant, and 13 as much higher. The largest fall was 25 kJ/mol. Of 925 searches of outer waters on ions that had several, 1 ended over 25 kJ/mol above their middle one, or the lower of two. Such a stray is left out, but wouldn't be noticed in a complex with a ligand, which nearly always has only one. In 189 reactions with no outer waters, ωB97M-V/def2-QZVPPD was 2.9 kJ/mol from the main method on average (4.2% of their free energies' mean size). In 189 reactions with no outer waters, ωB97M-V by Psi4 was 0.9 kJ/mol from the main method on average (1.3% of their free energies' mean size).", "runs": "The runs below include those on rival forms, whose warnings needn't apply to the forms that are used."}, "results": [{"model": "with 12 outer waters", "equation": "[As(C₂O₄)(OH)(H₂O)] ⇌ [As(C₂O₄)(OH)₂]⁻ + H⁺", "known_error": "Against 183 pKa values of complexes and oxoacids that were measured, or follow from measured constants, ωB97M-V's values with 12 outer waters were 1.6 powers of ten off on average (26% of their mean size), with a mean error of −0.3. The other methods' average misses were: PBE0-D3(BJ) 2.2, r²SCAN-D4 2.6, CCSD(T) 2.1 (on 81). Between like-charged cases that differ only in the ion or the ligand, the 1548 changes were off by 55% of their measured mean size, and 90% of the 1221 of a power of ten or more had the right sign. Within one oxidation state, the 563 changes were off by 80% of their measured mean size, and 85% of the 362 of a power of ten or more had the right sign. The check of ωB97M-V, whose marks were 2 powers of ten, 50% and 85%, was missed. For the 50 with this case's charges, the mean error was −1.0, with a standard deviation of 2.2. For the 3 with this ion, the mean error was +0.2. Too few have this ligand to give an error for those.", "scatter": "Independent searches of one solute's outer waters scatter by about 6 kJ/mol, which here is a standard deviation of about 1.4 in the value.", "pKa": {"ωB97M-V": -2.2, "PBE0-D3(BJ)": -3.8, "r²SCAN-D4": -4.1}, "agreement": "The 3 methods agree in sign, and span 1.9, or 86% of ωB97M-V's value. They share the structures and the model of the water, whose errors aren't in that spread."}, {"model": "with no outer waters", "equation": "[As(C₂O₄)(OH)] + H₂O ⇌ [As(C₂O₄)(OH)₂]⁻ + H⁺", "known_error": "Against 184 pKa values of complexes and oxoacids that were measured, or follow from measured constants, ωB97M-V's values with no outer waters were 3.7 powers of ten off on average (61% of their mean size), with a mean error of −1.6. The other methods' average misses were: PBE0-D3(BJ) 3.7, r²SCAN-D4 3.6, LC-ωPBE-D3(BJ) 3.8, CCSD(T) 4.3 (on 98). Between like-charged cases that differ only in the ion or the ligand, the 1583 changes were off by 91% of their measured mean size, and 87% of the 1256 of a power of ten or more had the right sign. Within one oxidation state, the 564 changes were off by 118% of their measured mean size, and 85% of the 363 of a power of ten or more had the right sign. The check of ωB97M-V, whose marks were 2 powers of ten, 50% and 85%, was missed. For the 51 with this case's charges, the mean error was −1.4, with a standard deviation of 3.9. For the 3 with this ion, the mean error was +1.4. Too few have this ligand to give an error for those.", "pKa": {"ωB97M-V": 1.6, "PBE0-D3(BJ)": 3.8, "r²SCAN-D4": 2.0, "LC-ωPBE-D3(BJ)": 4.4, "CCSD(T)": 5.4}, "agreement": "The 5 methods agree in sign, and span 3.8, or 238% of ωB97M-V's value. They share the structures and the model of the water, whose errors aren't in that spread.", "in_another_continuum": {"ωB97M-V in C-PCM": -0.9}}], "free_energy's_parts_kJ_per_mol": {"ωB97M-V energy in a vacuum": 1293.3, "ωB97M-V SMD solvation": -149.5, "the protons' cited hydration": -1112.5, "B3LYP-D4 nuclear motion, with spin and symmetry": -21.9, "total with no outer waters": 9.4, "ωB97M-V change to the model with outer waters": -21.7, "total with 12 outer waters": -12.3}, "species": [{"species": "[As(C₂O₄)(OH)]", "spin": "singlet", "coordination_number": 3, "shape": "trigonal pyramidal", "bonds_to_the_centre": [{"donor": "carboxyl O of C₂O₄", "B3LYP-D4_lengths_Å": [1.895, 1.9], "ωB97M-V_bond_orders": [0.64, 0.64]}, {"donor": "OH", "B3LYP-D4_lengths_Å": [1.774], "ωB97M-V_bond_orders": [0.91]}], "ωB97M-V_charges_e": {"As": 1.5, "C₂O₄": -1.12, "OH": -0.38}, "most_positive_proton": {"on": "O", "ωB97M-V_charge_e": 0.43, "B3LYP-D4_bond_length_Å": 0.975}, "ωB97M-V_levels_eV": {"highest filled": -10.73, "lowest empty": 0.283}, "ωB97M-V_dipole_D": 12.67, "ωB97M-V_SMD_solvation_energy_kJ_per_mol": -117.8, "CCSD_T1_diagnostic": 0.0174, "B3LYP-D4_zero_point_energy_kJ_per_mol": 105.2, "symmetry_number": 1, "searched": {"relaxations by the learned potential": 220, "constitutions ranked by DFT": 17, "forms that DFT began to relax": 9}, "other_forms": [{"form": "[As(C₂O₄)(OH)(H₂O)]", "spin": "singlet", "shape": "seesaw", "donors": {"carboxyl O of C₂O₄": 2, "H₂O": 1, "OH": 1}, "free_energy_above_it_with_no_outer_waters_kJ_per_mol": {"ωB97M-V": 12.1, "PBE0-D3(BJ)": 10.7, "r²SCAN-D4": 6.8, "LC-ωPBE-D3(BJ)": 15.6}}, {"form": "[As(C₂HO₄)(OH)₂]", "spin": "singlet", "shape": "trigonal pyramidal", "donors": {"carboxyl O of C₂HO₄": 1, "OH": 2}, "the_ligands'_movable_protons_are_on": {"carboxyl O": 1}, "free_energy_above_it_with_no_outer_waters_kJ_per_mol": {"ωB97M-V": 13.3, "PBE0-D3(BJ)": 12.1, "r²SCAN-D4": 7.3, "LC-ωPBE-D3(BJ)": 15.4}}], "B3LYP-D4_harmonic_wavenumbers_cm⁻¹": "93 96 143 276 287 338 350 368 475 588 596 656 783 833 895 1015 1188 1311 1772 1804 3729", "B3LYP-D4_atoms_Å": "As 0.000 0.000 0.000; O -0.553 1.542 -0.952; C 0.230 1.898 -1.952; O 0.050 2.860 -2.661; C 1.439 0.939 -2.128; O 2.273 1.093 -2.989; O 1.439 -0.035 -1.240; O -1.027 -1.092 -0.949; H -1.402 -1.783 -0.372", "its_clusters_with_outer_waters": [{"its_form_in_this_cluster": {"form": "[As(C₂O₄)(OH)(H₂O)]", "spin": "singlet", "shape": "seesaw", "donors": {"carboxyl O of C₂O₄": 2, "OH": 1, "H₂O": 1}}, "hydrogen_bonds_given_to_the_outer_waters": 3, "hydrogen_bonds_taken_from_them": 4, "ωB97M-V_charge_on_them_e": 0.06, "B3LYP-D4_bonds_to_the_centre_Å": {"carboxyl O of C₂O₄": [1.907, 2.013], "OH": [1.784], "H₂O": [2.296]}, "ωB97M-V_chemical_potential_less_that_with_no_outer_waters_kJ_per_mol": 10.9}], "the_first_cluster's_B3LYP-D4_atoms_Å": "As 0.000 0.000 0.000; O -1.390 1.033 -1.027; C -1.083 1.279 -2.258; O -1.736 1.955 -3.041; C 0.243 0.607 -2.688; O 0.675 0.666 -3.825; O 0.829 -0.039 -1.716; O -0.983 -1.470 -0.232; H -0.746 -2.144 0.466; O 3.734 1.465 -1.831; H 3.604 0.703 -2.449; H 2.856 1.924 -1.783; O 4.961 3.597 -3.044; H 4.619 2.779 -2.602; H 5.766 3.832 -2.558; O 3.597 0.644 0.732; H 4.464 0.542 1.152; H 3.771 0.908 -0.213; O 1.809 -1.339 0.453; H 2.542 -0.685 0.623; H 2.079 -1.850 -0.359; O 3.265 -0.636 -3.576; H 3.024 -1.391 -2.992; H 2.401 -0.265 -3.844; O -0.222 -2.881 -2.532; H -0.583 -2.393 -1.757; H -0.630 -3.759 -2.491; O 1.830 2.729 1.278; H 2.510 2.019 1.205; H 2.298 3.485 1.663; O 2.393 -2.670 -1.835; H 1.466 -2.859 -2.140; H 2.839 -3.529 -1.784; O 1.446 2.960 -1.490; H 1.516 2.979 -0.509; H 1.829 3.812 -1.800; O 2.749 5.178 -2.566; H 2.972 5.878 -1.934; H 3.600 4.701 -2.731; O -4.114 3.100 -2.045; H -3.281 2.686 -2.361; H -4.227 2.755 -1.147; O 0.002 -3.097 1.689; H 0.859 -2.665 1.495; H 0.127 -4.029 1.450"}, {"species": "[As(C₂O₄)(OH)₂]⁻", "spin": "singlet", "coordination_number": 4, "shape": "seesaw", "opposite_each_other": ["OH and carboxyl O of C₂O₄"], "bonds_to_the_centre": [{"donor": "carboxyl O of C₂O₄", "B3LYP-D4_lengths_Å": [1.939, 2.452], "ωB97M-V_bond_orders": [0.57, 0.17]}, {"donor": "OH", "B3LYP-D4_lengths_Å": [1.8, 1.836], "ωB97M-V_bond_orders": [0.83, 0.77]}], "ωB97M-V_charges_e": {"As": 1.39, "C₂O₄": -1.49, "OH, on average": -0.45}, "most_positive_proton": {"on": "O", "ωB97M-V_charge_e": 0.407, "B3LYP-D4_bond_length_Å": 0.972}, "ωB97M-V_levels_eV": {"highest filled": -9.544, "lowest empty": 1.033}, "ωB97M-V_dipole_D": 14.29, "ωB97M-V_SMD_solvation_energy_kJ_per_mol": -298.1, "CCSD_T1_diagnostic": 0.0172, "B3LYP-D4_zero_point_energy_kJ_per_mol": 137.1, "symmetry_number": 0.5, "searched": {"relaxations by the learned potential": 220, "constitutions ranked by DFT": 19, "forms that DFT began to relax": 9}, "other_forms": [{"form": "[As(C₂O₄)(OH)₂]⁻", "spin": "singlet", "shape": "trigonal pyramidal", "donors": {"carboxyl O of C₂O₄": 1, "OH": 2}, "free_energy_above_it_with_no_outer_waters_kJ_per_mol": {"ωB97M-V": 4.2, "PBE0-D3(BJ)": 2.7, "r²SCAN-D4": 2.9, "LC-ωPBE-D3(BJ)": 2.9}}, {"form": "[AsO(C₂O₄)]⁻", "spin": "singlet", "shape": "trigonal pyramidal", "donors": {"carboxyl O of C₂O₄": 2, "O": 1}, "free_energy_above_it_with_no_outer_waters_kJ_per_mol": {"ωB97M-V": 13.0, "PBE0-D3(BJ)": 11.6, "r²SCAN-D4": 11.8, "LC-ωPBE-D3(BJ)": 11.7}}], "B3LYP-D4_harmonic_wavenumbers_cm⁻¹": "50 71 114 154 165 190 242 270 284 298 350 485 491 556 586 626 774 851 894 948 971 1264 1414 1660 1715 3738 3767", "B3LYP-D4_atoms_Å": "As 0.000 0.000 0.000; O -1.987 1.424 0.197; C -1.683 2.498 0.784; O -2.416 3.473 1.019; C -0.195 2.591 1.264; O 0.569 1.556 1.008; O 0.226 3.579 1.845; O 1.594 -0.805 0.426; O -0.825 -0.839 1.362; H 2.215 -0.703 -0.316; H -0.177 -1.362 1.867", "forms_compared_with_outer_waters": {"about": "Each is from its own search, and as DFT left it. Their free energies are by ωB97M-V and the learned potential's vibrations, and are unsure by about 10 kJ/mol. ", "forms": [{"form": "[As(C₂O₄)(OH)₂]⁻", "spin": "singlet", "shape": "seesaw", "donors": {"carboxyl O of C₂O₄": 2, "OH": 2}, "free_energy_kJ_per_mol": 0}, {"form": "[As(C₂O₄)(OH)₂]⁻", "spin": "singlet", "shape": "trigonal pyramidal", "donors": {"carboxyl O of C₂O₄": 1, "OH": 2}, "free_energy_kJ_per_mol": 6}]}, "its_clusters_with_outer_waters": [{"hydrogen_bonds_given_to_the_outer_waters": 2, "hydrogen_bonds_taken_from_them": 7, "ωB97M-V_charge_on_them_e": -0.22, "B3LYP-D4_bonds_to_the_centre_Å": {"carboxyl O of C₂O₄": [1.943, 2.64], "OH": [1.772, 1.82]}, "ωB97M-V_chemical_potential_less_that_with_no_outer_waters_kJ_per_mol": -8.8}], "the_first_cluster's_B3LYP-D4_atoms_Å": "As 0.000 0.000 0.000; O -1.809 1.802 -0.671; C -1.864 2.620 0.278; O -2.741 3.490 0.486; C -0.699 2.530 1.309; O 0.034 1.455 1.288; O -0.485 3.442 2.100; O 1.234 -0.854 1.031; O -1.408 -0.861 0.644; H 2.154 -0.578 0.742; H -1.300 -1.298 1.552; O 1.990 2.763 3.384; H 1.134 3.068 3.016; H 1.844 1.798 3.549; O 3.662 0.014 0.325; H 4.371 -0.429 0.816; H 3.666 0.953 0.649; O -3.891 1.250 -2.361; H -3.100 1.446 -1.800; H -3.882 0.288 -2.476; O -1.328 -2.066 2.982; H -1.217 -1.368 3.669; H -0.472 -2.551 2.949; O 1.523 0.065 3.732; H 0.617 0.076 4.115; H 1.393 -0.251 2.814; O -3.423 4.105 3.081; H -3.150 3.965 2.142; H -4.369 4.311 3.037; O -1.065 0.059 4.736; H -1.219 -0.103 5.678; H -1.814 0.643 4.430; O -3.903 0.121 1.531; H -4.348 0.790 0.961; H -3.066 -0.110 1.078; O -3.176 1.422 3.831; H -3.226 2.383 3.622; H -3.445 0.963 2.996; O 3.513 2.604 1.129; H 4.367 3.023 1.312; H 2.992 2.692 1.971; O -5.150 2.120 0.000; H -4.931 1.771 -0.891; H -4.413 2.748 0.169; O 1.116 -3.232 2.395; H 1.787 -3.181 3.092; H 1.244 -2.413 1.860"}], "run_times": ["a search by a learned potential (OrbMol-v2, with a cheap continuum), with single points and forces by B3LYP-D4 in C-PCM water in PySCF, 2 runs (14 to 15 atoms): 204 to 231 s each on 16 vCPUs (AMD EPYC).", "relaxation of the likeliest forms by B3LYP-D4 in C-PCM water, in PySCF, 2 runs (14 to 15 atoms): 287 to 395 s each on 8 vCPUs (AMD EPYC, Intel Xeon).", "a search by a learned potential (OrbMol-v2, with a cheap continuum), with single points by B3LYP-D4 in C-PCM water in PySCF (3 atoms): 18 s on 8 vCPUs (AMD EPYC).", "relaxation of the likeliest forms by B3LYP-D4 in C-PCM water, in PySCF (3 atoms): 17 s on 4 vCPUs (AMD EPYC).", "vibrations by B3LYP-D4 in C-PCM water, in PySCF, 5 runs (3 to 11 atoms): 5 to 444 s each on 4 vCPUs (AMD EPYC, Intel Xeon).", "def2-TZVPD single points in PySCF, in four functionals in SMD water, and in ωB97M-V also in C-PCM and a vacuum, 9 runs (3 to 15 atoms): 11 to 400 s each on 4 vCPUs (AMD EPYC, Intel Xeon).", "vibrations by B3LYP-D4 in C-PCM water, in PySCF, 2 runs (12 atoms): 103 s each on 16 vCPUs (AMD EPYC).", "a search of outer waters by a learned potential (OrbMol-v2, with a cheap continuum), 4 runs (45 to 48 atoms): 568 to 905 s each on 32 vCPUs (AMD EPYC, Intel Xeon).", "relaxation with outer waters by B3LYP-D4 in C-PCM water, in PySCF, 4 runs (45 to 48 atoms): 562 to 1,564 s each on 16 vCPUs (AMD EPYC).", "def2-TZVPD single points in PySCF, in three functionals in SMD water, 4 runs (45 to 48 atoms): 922 to 1,225 s each on 16 vCPUs (AMD EPYC, Intel Xeon).", "vibrations with outer waters by B3LYP-D4 in C-PCM water, in PySCF, 4 runs (45 to 47 atoms): 1,135 to 1,443 s each on 32 vCPUs (AMD EPYC)."]}